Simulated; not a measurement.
{"formula": "LaAlO3", "space_group": "Cmcm", "property": "point defect", "of": {"defect": "La on Al's site", "site": ["Al", "4c", 0, 0.406, 0.25]}, "method": {"name": "r²SCAN supercell at one k-point, searched from several starting structures in PBEsol, corrected for its size, and set against HSE06's band edges", "program": "VASP 6.6.1, with our DFT code for the band edges and the permittivity, and pydefect 0.10.1 for the correction"}, "notes": ["The remaining notes are on the crystal's structure and ground state.", "The gap in r²SCAN is typically 20 to 30% too narrow, by our tests."], "caution": "Some of these results are doubtful; see the notes after them.", "values": {"stable_charges": null, "transition_levels": null, "formation_energy_with_fermi_level_at_valence_band_top_eV": null, "formation_energy_with_fermi_level_in_mid_gap_eV": null}, "structure": {"cell": {"a": 12.304, "b": 7.095, "c": 10.177}, "sites": [["La", "4a", 0, 0, 0], ["La", "8e", 0.3292, 0, 0], ["Al", "4c", 0, 0.406, 0.25], ["Al", "8g", 0.1289, 0.7944, 0.25], ["O", "4c", 0, 0.9042, 0.25], ["O", "8f", 0, 0.3118, 0.0911], ["O", "8g", 0.1191, 0.5458, 0.25], ["O", "16h", 0.1773, 0.1565, 0.5936]], "relaxed_in": "r²SCAN", "starting_structure": "a calculated one from the Alexandria database"}, "ground_state": {"method": "r²SCAN", "program": "our DFT code", "energy_above_hull_meV_per_atom": 50, "magnetic_order": "none"}, "notes_on_the_results": {"notes": ["Charges from +4 to −4 were calculated, in a supercell of 90 atoms whose images lie 10.2 Å apart. There, at one mean-value k-point, away from Γ, VASP relaxed 36 defect structures with PBEsol, and then, with r²SCAN, the best at each charge that the defect held. A relaxation stops, often at its first step in the second functional, once it is predicted to gain under 4 meV more in the first or 8 meV in the second, and that gain is counted. One that runs out of steps may have up to 50 meV left. The size correction (after Kumagai and Oba) uses a static permittivity of 10.8 to 15.0 by axis. Of two sites it is on the one that is lowest at a charge of 0, by 0.49 eV in PBEsol. Its other charges were started only there, and on another site its levels may differ.", "The band edges are HSE06's, by our DFT code, 6.1 eV apart. Aligned by the mean electrostatic potential, HSE06's valence-band top lies 0.75 eV below r²SCAN's, and its conduction-band bottom 0.31 eV above r²SCAN's, whose gap is 5.02 eV with the supercell's settings. Unless it is said below, a deep level stays put while those edges move, so its depth changes by that edge's shift.", "The defect's levels aren't settled, since at a charge of +4 a run didn't finish or didn't settle.", "The study goes on without counting those runs of the defect, so none of the numbers below is settled. As the Fermi level rises through the gap, the defect's charge goes from +4 to +3, then +1, then 0, then −1, then −2, then −3. (+4/+3) lies 0.57 eV above the valence-band top and 5.51 eV below the conduction-band bottom. (+3/+1) isn't settled: it comes out 0.67 eV above the valence-band top and 5.41 eV below the conduction-band bottom, but would move towards the trapped hole's level by as much as that one is too deep, divided by its change of charge. The crossing (+3/0) doesn't depend on that, and lies 0.91 eV above the valence-band top. (+1/0) lies 1.39 eV above the valence-band top and 4.69 eV below the conduction-band bottom: its hole traps itself on a pair of O that were 4.47 Å apart. That comes from the closed shell's own orbital, counted from the band edge, which avoids the self-interaction that spreads such a carrier. This level moves with that edge, so HSE06's shift is no part of its depth. This study doesn't try the perfect crystal, which may trap a hole as deeply by itself. (0/−1) lies 5.64 eV above the valence-band top and 0.44 eV below the conduction-band bottom. (−1/−2) lies 5.79 eV above the valence-band top and 0.29 eV below the conduction-band bottom. (−2/−3) lies 5.98 eV above the valence-band top and 0.10 eV below the conduction-band bottom.", "At a charge of 0, it has 5 O at 2.24 to 2.65 Å, where Al had 4 O at 1.76 Å, and lies 0.7 Å off the site. At a charge of −1, with one unpaired electron and 44% of the atoms' spin on one La, it has 5 O at 2.26 to 2.59 Å, where Al had 4 O at 1.76 Å, and lies 0.8 Å off the site. At a charge of −2, with two unpaired electrons, it has 5 O at 2.28 to 2.71 Å, where Al had 4 O at 1.76 Å, and lies 0.8 Å off the site. At a charge of −3, with three unpaired electrons and 53% of the atoms' spin on three La, it has 5 O at 2.35 to 2.67 Å, where Al had 4 O at 1.76 Å, and lies 0.9 Å off the site, and 2 O atoms have moved 0.7 Å away from the defect's site. At a charge of +3, with one unpaired electron and 75% of the atoms' spin on two O, it has 6 O at 2.22 to 2.65 Å, where Al had 4 O at 1.76 Å (of which 1 O is now 3.57 Å away), and lies 2.0 Å off the site, and one O atom has moved 1.2 Å towards the defect's site, and two O have formed a bond of 1.40 Å. At a charge of +1 the defect has the trapped hole. It is shared by two O, which close from 4.47 to 4.24 Å and hold 35% of its orbital each.", "Formation energy, not settled: 2.16 eV with the Fermi level in mid-gap (−1.15 eV at the valence-band top and 1.32 eV at the conduction-band bottom), under the conditions of growth that favour the defect most, with chemical potentials, counted from the elements at 0 K, of −1.16 eV for La and −0.26 eV for Al, in equilibrium with solid La₄Al₂O₉ from the Materials Project. Under the conditions that favour it least, it costs 0.39 eV more. Where the energy is below zero, the defect would form until it had moved the Fermi level.", "At a charge of +1 the defect can capture an electron from the conduction-band bottom, which frees 4.69 eV. Its luminescence isn't settled, since its levels aren't, so these numbers are only for information. The atoms then move, by 2.2 amu^½ Å in mass-weighted distance, and give 0.93 eV to phonons, so the emission peaks at 3.76 eV. Of that relaxation, 0.37 eV is the correction for the cell's size, mostly for the ions' polarisation beyond it. The motion and its forces are only those within the cell. By the forces that set off that motion, the phonons' mean energy is 59 meV, and so the Huang–Rhys factor is 16. That makes the band 0.55 eV wide at half its height in the cold, and 0.61 eV at 300 K. The two states' parabolas cross 3.8 eV up, which is the classical barrier to capture without light. Any error in HSE06's gap passes into these energies.", "At a charge of +4 at least one starting structure didn't settle, or rearranged the whole cell, and is left out. Where La has a partly filled d or f shell, its levels are less sure, since r²SCAN misplaces such a shell. Much of the conduction-band bottom lies on La, whose 4f levels r²SCAN misplaces, so the defect's levels are less sure than usual. That near the conduction-band bottom, and at so high a charge, (−1/−2) and (−2/−3) may not lie in the gap at all, given the error of the correction for the cell's size.", "Each charge's spin was chosen at a k-point that splits degenerate levels, and in PBEsol unless another came close there, so a higher one may be the true one. At a charge of +3 it has moved so far that it is really an interstitial beside a vacancy. An electron that might trap itself beside it wasn't sought. This La has its usual valence at a charge of 0, so at −2 and −3 the last electrons may be trapped on the host's atoms beside it. Only the nearest neighbours are listed, so longer bonds may be left out.", "The remaining notes are on the crystal's structure and ground state.", "The crystal lies 50 meV per atom above another structure of this formula, a measured one (COD 1521190) in space group R-3c."], "on_the_method": {"known_error": "This sort of defect wasn't checked systematically, but donors' levels deeper than 0.1 eV were 0.4 eV from measured ones on average, and anion vacancies' 0.6 eV; formation energies were 0.5 eV off for Schottky and Frenkel pairs, nearly all in halides, and a like calculation of neutral oxygen vacancies was 0.8 eV off."}}, "run_times": {"this_property": ["Our DFT code, r²SCAN single point (30 atoms, 24 k-points): 14 s on 4 vCPUs (AMD EPYC).", "Our DFT code, HSE06 single point with band energies (30 atoms, 18 k-points, bands at 1 k-point): 3.4 min on 16 vCPUs (AMD EPYC).", "Our DFT code, r²SCAN single point with band energies (30 atoms, 48 k-points, bands at 4 k-points): 19 s on 4 vCPUs (AMD EPYC).", "Our DFT code, r²SCAN DFPT Γ-point phonons, permittivity and Born charges with their ground state (30 atoms, 24 k-points, further k-points of its own for the field's response): 66 s on 16 vCPUs (AMD EPYC).", "pydefect, finite-size charge corrections, 43 runs: 2 to 6 s each on 4 vCPUs, summing to 1.9 min.", "Its runs, timed or not, include those on the perfect crystal, and any on an element, but not those behind its hull of competing phases."]}}